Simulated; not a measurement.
{"formula": "La10Si8O3", "space_group": "P6/mmm", "property": "core-level binding energy in X-ray photoemission", "of": {"line": "O 1s"}, "method": {"name": "HSE06 without the valence electrons' spin–orbit coupling, with a core electron lifted to the Fermi level on one atom in a supercell of 42 atoms, and the valence electrons relaxed (ΔSCF)", "program": "dft", "known_error": "In our tests without moments, this calculation in HSE06 missed 25 measured lines of B to Ti by 0.45 eV on average, mostly on the low side."}, "notes": ["The energies are the calculation's own, with no measured line to set their scale. In the supercell, the DFT code's search for a lower state of the electrons was off. Satellites, vibrations and surfaces are left out."], "values": {"binding_energy_from_the_fermi_level_eV": 529.54, "counted_from": "the Fermi level"}, "structure": {"cell": {"a": 10.982, "c": 4.679}, "sites": [["La", "1a", 0, 0, 0], ["La", "3g", 0.5, 0, 0.5], ["La", "6l", 0.2097, 0.4194, 0], ["Si", "2d", "1/3", "2/3", 0.5], ["Si", "6k", 0.2172, 0, 0.5], ["O", "3f", 0.5, 0, 0]], "relaxed_in": "r²SCAN", "starting_structure": "a measured one from the Crystallography Open Database"}, "ground_state": {"method": "r²SCAN", "program": "dft", "energy_above_hull_meV_per_atom": 8, "magnetic_order": "none"}, "notes_on_the_results": {"notes": ["The same calculation in plain r²SCAN gives 530.25 eV. Part of that difference is the core's own, and alike in all of the element's crystals."]}, "run_times": {"this_property": ["HSE06 single point (21 atoms, 72 k-points): 4.1 min on 16 vCPUs (AMD EPYC).", "HSE06 ΔSCF core-level binding energy from a ground state and a spin-polarised core-hole run (42 atoms, 36 k-points): 30 min on 32 vCPUs (Intel Xeon).", "r²SCAN single point (21 atoms, 72 k-points): 36 s on 4 vCPUs (Intel Xeon).", "r²SCAN ΔSCF core-level binding energy from a ground state and a spin-polarised core-hole run (42 atoms, 36 k-points): 51 s on 16 vCPUs (AMD EPYC).", "Together these used 18 vCPU-hours."]}}